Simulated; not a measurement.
{"material": "amorphous SiO₂/largely crystalline HfO₂ with an oxide layer of 50% Rb and 50% Ta", "family": "dipole layers between amorphous silica and largely crystalline hafnia", "design": {"dopant": "Rb", "codopant": "Ta", "share": 50}, "added_cations_1e14_per_cm2": {"Rb": 3.63, "Ta": 3.63}, "method": "Learned potentials made this structure. NEP89 quenched the two films, and PET-MAD relaxed them, and then, with every mass set to 25 u, melted the middle of the stack at 5000 K, held it at 3200 K for 4.5 ps, cooled it to 1400 K in 9 ps and then to 100 K, and relaxed it. r²SCAN at 500 eV (PAW, Γ point, dipole correction) then relaxed it for up to 12 steps, towards 0.12 eV/Å. Atoms tagged 0 stayed where the potentials put them, and those tagged 2 moved as one body. The undoped stacks' and crystalline oxides' values were calculated beforehand in the DFT code, with the same PAW files. A threshold shift is the vacuum step of a blank, which is the same stack with a layer of HfO₂, less this stack's.", "check_against_measurements": "This method missed its check: for six elements, differences between mean shifts were 0.32 V off, where 0.25 was allowed and predicting no change gives 0.44. That supports a large change's direction, and not its size. The other quantities are unchecked. No measured shift was compared for Rb.", "limits": "There is no silicon channel, gate metal or fixed charge, and the layer was put at the interface by hand. The potentials have no explicit long-range electrostatics. PET-MAD's energies favour large dipoles more than r²SCAN's do, so it probably exaggerates differences between layers. The slab's free faces can set its gap. The melt's height is fixed by an assumed volume for each oxide, which the added thickness mostly repeats.", "note": "This is one small glass. Its step scatters from glass to glass by 0.6 to 1.2 V, depending on the layer, so only the mean of many is a prediction. A state's shares are as the DFT code divides it among the atoms, and another division would give other shares.", "zero_of_the_shifts": "The blank only adds HfO₂ to HfO₂, which should shift nothing, yet its vacuum step lies 0.26 ± 0.05 V from that of the stack with no layer, for an unknown cause. So the zero of these shifts is unsure by about that much, and those from the blank were mostly more negative than the measured ones.", "threshold_shift_of_all_cells_V": {"mean": -1.18, "standard_error": 0.084, "cells": 128, "mean_from_the_stack_with_no_layer": -0.916}, "r2SCAN": {"vacuum_step_hafnia_less_silica_eV": 0.276, "slab_gap_eV": 3.983, "highest_filled_state_shares": {"O": 0.95, "Si": 0.0, "Hf": 0.04, "Ta": 0.0, "Rb": 0.0}, "lowest_empty_state_shares": {"O": 0.7, "Si": 0.22, "Hf": 0.01, "Ta": 0.03, "Rb": 0.05}, "threshold_shift_V": -1.566, "largest_force_left_eV_per_angstrom": 1.285, "dopants": {"Rb": {"effective_coordination_number": 5.25, "oxygen_bond_angstrom": 2.858, "share_of_its_oxygens_on_Si": 0.25, "share_of_its_oxygens_on_Hf": 0.55}, "Ta": {"effective_coordination_number": 4.77, "oxygen_bond_angstrom": 1.925, "share_of_its_oxygens_on_Si": 0.0, "share_of_its_oxygens_on_Hf": 0.71}}, "Si_O_Si_bridges": 48, "oxygens_on_one_Si": 0, "O_O_bonds": 0}, "structure_from_the_learned_potentials": {"cell_angstrom": [10.5, 10.5, 30.0], "elements": "O O O Si O Si Si Si Si O O O Si O O Si O O Si O Si O O Si O Si O Si O Si O O O O O Si O O Si O Si O O O O O O Si O O O O O O O Si O Si Si Si Si O Si O O O O O Si O O O O Hf O Hf Hf O O O O O O O O O Hf Hf O O O Hf O Hf O O O O Hf O Hf O O O Hf O Hf Hf O O O O Hf Hf Hf O Hf Hf O Hf O O O Hf Hf Hf O O O Hf O Hf O O O O O O O O Hf O O O Ta O Ta Rb O O Rb O Ta Ta Rb O O O O O O Rb O O", "tags": "10100111100101111100001100001000111111010101001000010001111010110101010022122122122221112121112222212211211121221221111211112212122111212111122211111111111111111111", "positions_angstrom": [[2.958, 5.302, 10.272], [8.64, 5.703, 7.732], [2.198, 9.798, 9.392], [5.654, 4.928, 6.922], [6.681, 10.021, 9.032], [5.962, 0.938, 9.287], [0.636, 4.232, 12.034], [2.646, 6.304, 11.509], [1.647, 4.826, 9.393], [6.353, 4.644, 8.369], [8.553, 8.902, 7.614], [0.995, 2.733, 12.507], [1.719, 0.686, 8.713], [8.256, 0.953, 12.187], [7.812, 6.191, 12.046], [9.265, 10.316, 11.582], [4.618, 0.668, 10.18], [0.296, 0.226, 11.982], [2.967, 1.622, 6.144], [2.766, 3.223, 5.833], [8.082, 9.222, 9.111], [2.188, 3.916, 8.202], [7.876, 7.852, 9.971], [1.378, 1.409, 11.63], [8.873, 7.211, 5.585], [7.969, 4.474, 8.579], [9.904, 9.843, 5.573], [2.728, 4.519, 6.786], [9.645, 4.528, 12.529], [0.227, 0.651, 6.114], [0.451, 7.987, 6.954], [4.494, 1.259, 5.65], [7.276, 3.488, 12.29], [9.116, 10.172, 9.964], [8.371, 4.492, 10.128], [2.81, 8.335, 9.553], [1.377, 1.607, 10.015], [6.279, 8.172, 12.039], [8.563, 2.838, 6.191], [2.892, 1.178, 12.132], [8.208, 5.837, 6.161], [6.875, 1.921, 10.206], [2.876, 1.287, 7.738], [5.6, 1.424, 12.467], [8.455, 3.114, 7.805], [5.592, 3.574, 6.057], [1.634, 5.47, 12.486], [9.53, 8.482, 6.4], [0.432, 0.506, 7.73], [6.58, 5.996, 6.114], [1.726, 0.815, 5.452], [1.971, 7.626, 10.807], [4.114, 5.325, 7.048], [0.811, 6.047, 8.741], [7.326, 1.817, 5.776], [7.772, 7.742, 11.594], [4.226, 9.589, 12.357], [4.352, 0.611, 11.792], [4.728, 8.217, 11.676], [1.43, 6.865, 7.489], [7.013, 1.942, 11.821], [1.761, 5.754, 6.338], [8.251, 4.675, 11.721], [0.627, 4.156, 10.423], [8.563, 4.352, 5.505], [3.945, 6.898, 12.319], [5.712, 1.647, 7.889], [4.354, 8.255, 10.092], [5.797, 2.002, 6.318], [8.876, 8.824, 12.154], [2.737, 7.598, 8.119], [9.898, 2.016, 5.81], [8.174, 3.054, 22.735], [9.648, 10.053, 24.119], [9.866, 10.439, 18.536], [9.65, 3.053, 24.12], [1.811, 8.302, 23.016], [6.858, 7.994, 20.932], [0.444, 4.801, 24.487], [2.924, 6.552, 22.732], [9.944, 8.052, 16.766], [5.645, 6.554, 22.538], [8.503, 1.304, 24.548], [3.252, 4.803, 24.546], [8.172, 6.556, 22.736], [0.711, 5.611, 15.672], [5.44, 3.122, 20.36], [3.456, 8.494, 18.281], [0.443, 8.303, 24.49], [7.159, 9.969, 19.509], [5.644, 10.053, 22.538], [5.363, 10.285, 20.459], [4.16, 3.332, 18.498], [0.22, 6.608, 20.447], [0.397, 3.052, 22.532], [5.692, 1.302, 24.495], [2.926, 3.053, 22.731], [8.503, 8.305, 24.548], [4.398, 3.052, 24.122], [4.231, 1.462, 20.351], [7.061, 1.304, 23.023], [3.25, 1.304, 24.545], [3.833, 6.5, 18.728], [1.807, 1.096, 16.816], [7.062, 4.804, 23.022], [9.544, 1.231, 20.692], [5.327, 6.566, 20.387], [0.441, 10.12, 20.382], [0.395, 10.052, 22.533], [4.253, 4.805, 20.651], [0.395, 6.553, 22.533], [8.504, 4.806, 24.547], [0.739, 9.963, 17.124], [7.059, 8.304, 23.025], [1.813, 4.801, 23.016], [2.014, 10.096, 18.932], [2.806, 4.757, 19.209], [3.124, 1.502, 18.283], [9.609, 4.764, 20.63], [4.395, 10.052, 24.123], [9.473, 8.512, 20.425], [6.813, 4.821, 20.877], [1.61, 4.886, 20.873], [8.192, 4.741, 19.203], [1.812, 1.303, 23.016], [9.648, 6.553, 24.119], [9.212, 6.651, 19.004], [5.692, 4.802, 24.492], [1.688, 3.002, 18.906], [4.395, 6.552, 24.122], [5.647, 3.052, 22.538], [8.136, 1.349, 19.194], [6.736, 6.512, 18.924], [6.877, 3.135, 18.93], [3.25, 8.303, 24.544], [1.463, 8.221, 20.856], [0.443, 1.304, 24.487], [1.521, 1.305, 20.95], [1.112, 5.973, 18.58], [4.494, 1.272, 16.43], [0.245, 2.924, 20.398], [2.923, 10.053, 22.732], [8.172, 10.054, 22.735], [5.691, 8.303, 24.497], [8.414, 9.082, 15.771], [4.75, 8.687, 16.772], [5.695, 10.419, 16.753], [10.366, 2.832, 15.956], [4.582, 10.373, 18.514], [9.368, 2.981, 18.836], [5.742, 7.027, 15.033], [6.726, 9.925, 15.189], [10.332, 6.218, 17.104], [7.899, 8.154, 19.309], [6.133, 3.444, 16.362], [1.999, 8.422, 16.934], [7.175, 0.94, 17.379], [8.848, 5.035, 17.143], [4.43, 8.461, 20.256], [7.501, 8.591, 17.412], [8.394, 7.754, 14.584], [0.793, 7.922, 14.062], [6.774, 1.457, 20.873], [9.886, 10.286, 15.531]]}, "structure_after_r2SCAN": {"cell_angstrom": [10.5, 10.5, 30.0], "elements": "O O O Si O Si Si Si Si O O O Si O O Si O O Si O Si O O Si O Si O Si O Si O O O O O Si O O Si O Si O O O O O O Si O O O O O O O Si O Si Si Si Si O Si O O O O O Si O O O O Hf O Hf Hf O O O O O O O O O Hf Hf O O O Hf O Hf O O O O Hf O Hf O O O Hf O Hf Hf O O O O Hf Hf Hf O Hf Hf O Hf O O O Hf Hf Hf O O O Hf O Hf O O O O O O O O Hf O O O Ta O Ta Rb O O Rb O Ta Ta Rb O O O O O O Rb O O", "tags": "10100111100101111100001100001000111111010101001000010001111010110101010022122122122221112121112222212211211121221221111211112212122111212111122211111111111111111111", "positions_angstrom": [[2.985, 5.31, 10.25], [8.64, 5.703, 7.732], [2.154, 9.79, 9.384], [5.654, 4.928, 6.922], [6.681, 10.021, 9.032], [5.964, 0.935, 9.291], [0.612, 4.278, 12.029], [2.684, 6.308, 11.494], [1.662, 4.836, 9.396], [6.353, 4.644, 8.369], [8.553, 8.902, 7.614], [0.882, 2.76, 12.488], [1.719, 0.686, 8.713], [8.285, 0.969, 12.148], [7.62, 6.179, 11.904], [9.31, 10.347, 11.523], [4.613, 0.694, 10.169], [0.335, 0.258, 11.938], [2.967, 1.622, 6.144], [2.766, 3.223, 5.833], [8.082, 9.222, 9.111], [2.188, 3.916, 8.202], [7.95, 7.901, 10.044], [1.383, 1.469, 11.614], [8.873, 7.211, 5.585], [7.969, 4.474, 8.579], [9.904, 9.843, 5.573], [2.728, 4.519, 6.786], [9.632, 4.7, 12.468], [0.227, 0.651, 6.114], [0.451, 7.987, 6.954], [4.494, 1.259, 5.65], [7.319, 3.475, 12.301], [9.128, 10.229, 9.908], [8.39, 4.435, 10.11], [2.779, 8.333, 9.56], [1.388, 1.638, 9.989], [6.253, 8.419, 11.872], [8.563, 2.838, 6.191], [2.917, 1.363, 12.1], [8.208, 5.837, 6.161], [6.877, 1.94, 10.184], [2.876, 1.287, 7.738], [5.618, 1.433, 12.449], [8.455, 3.114, 7.805], [5.592, 3.574, 6.057], [1.693, 5.447, 12.484], [9.53, 8.482, 6.4], [0.432, 0.506, 7.73], [6.58, 5.996, 6.114], [1.726, 0.815, 5.452], [1.948, 7.604, 10.8], [4.114, 5.325, 7.048], [0.811, 6.047, 8.741], [7.326, 1.817, 5.776], [7.75, 7.804, 11.724], [4.071, 9.641, 12.286], [4.33, 0.662, 11.784], [4.69, 8.289, 11.654], [1.43, 6.865, 7.489], [7.031, 1.945, 11.796], [1.761, 5.754, 6.338], [8.205, 4.715, 11.689], [0.641, 4.177, 10.42], [8.563, 4.352, 5.505], [3.973, 6.918, 12.28], [5.712, 1.647, 7.889], [4.32, 8.278, 10.06], [5.797, 2.002, 6.318], [8.984, 8.866, 12.108], [2.737, 7.598, 8.119], [9.898, 2.016, 5.81], [7.127, 3.109, 22.213], [8.601, 10.108, 23.598], [8.873, 10.393, 18.004], [8.602, 3.108, 23.598], [0.763, 8.358, 22.494], [5.803, 8.126, 20.392], [-0.604, 4.856, 23.965], [1.876, 6.608, 22.21], [9.238, 7.978, 16.087], [4.597, 6.61, 22.016], [7.455, 1.359, 24.026], [2.204, 4.858, 24.024], [7.125, 6.611, 22.214], [-0.152, 5.39, 15.343], [4.407, 3.158, 19.857], [2.559, 8.565, 17.762], [-0.604, 8.358, 23.968], [6.053, 9.987, 18.753], [4.596, 10.108, 22.017], [4.362, 10.316, 19.914], [3.095, 3.276, 18.034], [-0.78, 6.645, 19.939], [-0.65, 3.107, 22.01], [4.644, 1.357, 23.973], [1.878, 3.108, 22.209], [7.456, 8.36, 24.026], [3.35, 3.107, 23.6], [3.196, 1.477, 19.981], [6.014, 1.359, 22.502], [2.203, 1.359, 24.023], [2.885, 6.532, 18.206], [0.867, 1.211, 16.45], [6.015, 4.859, 22.5], [8.491, 1.265, 20.125], [4.321, 6.618, 19.886], [-0.609, 10.142, 19.869], [-0.653, 10.107, 22.011], [3.231, 4.851, 20.139], [-0.652, 6.608, 22.011], [7.457, 4.86, 24.025], [-0.171, 10.033, 16.614], [6.012, 8.359, 22.503], [0.766, 4.856, 22.494], [0.985, 10.086, 18.486], [1.796, 4.831, 18.718], [1.904, 1.548, 18.142], [8.557, 4.801, 20.103], [3.347, 10.107, 23.601], [8.411, 8.553, 19.951], [5.771, 4.877, 20.339], [0.586, 4.992, 20.36], [7.147, 4.781, 18.675], [0.764, 1.358, 22.494], [8.601, 6.608, 23.597], [8.249, 6.688, 18.456], [4.645, 4.857, 23.97], [0.594, 3.127, 18.476], [3.348, 6.606, 23.6], [4.6, 3.107, 22.016], [7.088, 1.403, 18.61], [5.752, 6.577, 18.419], [5.822, 3.19, 18.39], [2.203, 8.358, 24.022], [0.415, 8.263, 20.341], [-0.604, 1.359, 23.965], [0.485, 1.356, 20.378], [0.146, 6.066, 18.09], [3.738, 0.971, 15.37], [-0.862, 2.974, 19.908], [1.875, 10.108, 22.21], [7.124, 10.109, 22.214], [4.644, 8.358, 23.975], [7.648, 8.989, 15.134], [4.058, 8.568, 16.488], [4.867, 10.367, 16.21], [9.305, 2.78, 15.314], [3.528, 10.573, 17.931], [8.318, 3.038, 18.285], [5.244, 6.567, 15.668], [5.979, 9.791, 14.692], [9.352, 6.172, 16.608], [6.933, 8.213, 18.777], [5.033, 3.221, 15.678], [1.224, 8.637, 16.311], [6.278, 1.075, 16.75], [7.734, 5.132, 16.575], [3.399, 8.529, 19.724], [6.869, 8.435, 16.83], [7.696, 7.745, 13.825], [0.539, 7.76, 13.819], [5.763, 1.461, 20.305], [9.013, 10.321, 15.021]]}, "run_times": ["melt and quench of 2 cells with the learned potential PET-MAD, 64 runs (164 atoms): 2,657 to 6,683 s each on 4 vCPUs (AMD EPYC, Intel Xeon).", "r²SCAN relaxation, 128 runs (164 atoms): 102 to 1,099 s each on 16 vCPUs (AMD EPYC, Intel Xeon).", "HSE06 single point, 4 runs (164 atoms): 450 to 1,037 s each on 16 vCPUs (AMD EPYC, Intel Xeon)."]}